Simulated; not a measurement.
{"formula": "WO3", "space_group": "P6/mmm", "property": "large polarons", "method": {"name": "r²SCAN, by Fröhlich's model and Feynman's solution of it, from the band masses, the Born charges and the vibrations at Γ", "program": "dft", "known_error": "In our tests on six simple semiconductors and halides, the electrons' coupling lay within 20% of the value that follows from measurements in five (listed by Devreese, arXiv:cond-mat/0004497) and was half of it in CuCl (whose measured phonon we took from memory), and holes, edges of d or f bands and compounds of Pb, Bi or Po weren't tested."}, "notes": ["Spin–orbit coupling is left out. Where the edge is made of the p, d or f levels of W, it can change a mass severalfold, and the other values change with the mass.", "Masses are in electron masses, at the polar phonons' energy from each band edge, and α is the Fröhlich coupling. The model leaves out short-range forces, which can trap a carrier whatever its α."], "caution": "Some of these results are doubtful; see the notes after them.", "structure": {"cell": {"a": 7.381, "c": 3.797}, "sites": [["W", "3f", 0.5, 0, 0], ["O", "3g", 0.5, 0, 0.5], ["O", "6l", 0.2142, 0.4284, 0]], "relaxed_in": "r²SCAN", "starting_structure": "a calculated one from the Materials Project"}, "values": {"electron_frohlich_coupling": null, "electron_polaron_binding_meV": null, "electron_polaron_mass_m_e": null, "hole_frohlich_coupling": null, "hole_polaron_binding_meV": null, "hole_polaron_mass_m_e": null, "mean_longitudinal_polar_phonon_meV": null}, "ground_state": {"method": "r²SCAN", "program": "dft", "energy_above_hull_meV_per_atom": 48, "magnetic_order": "none"}, "notes_on_the_results": {"notes": ["A vibration at Γ is imaginary, at 313i cm⁻¹, so the crystal would distort. That vibration's kinetic energy is 79% O and 21% W.", "ε∞ is 6.72. What follows is for the undistorted crystal, and leaves out any vibration that stays imaginary with the long wave's own field. By the others, 1/ε∞ − 1/ε₀, as a mean over directions, is 0.179, which is over 1/ε∞, as it can be only in an unstable crystal. The longitudinal polar modes that screen most lie between 43 and 114 meV. Of all this, only ε∞ counts as a value.", "Electrons, at Γ: the conductivity mass is 0.28, and α uses ⟨√m⟩² = 0.45. Summed over the polar modes, α is 1.55, and with a mean phonon of 85 meV the length √(ħ/2mω) is 10.0 Å. The polaron is bound by 135 meV, and its mass is 0.40. With the band's anisotropy, the coupling is taken to add to the polaron's mass as α = 1.82 would in a round band. By direction and band, the masses run from about 0.18 to 1.3 or more, so one mass stands for them only roughly. None of these numbers for the electrons counts as a value, since the crystal would distort.", "Holes, at A: the conductivity mass is 2.4, and α uses ⟨√m⟩² = 2.9, over 2 bands. Summed over the polar modes, α is 3.96, and with a mean phonon of 85 meV the length √(ħ/2mω) is 3.9 Å. The polaron is bound by 357 meV, and its mass is 13. With the band's anisotropy, the coupling is taken to add to the polaron's mass as α = 5.68 would in a round band. The bands' mixing, which is left out, would make the polaron heavier. By direction and band, the masses run from about 1.1 to 18 or more, so one mass stands for them only roughly. The polaron's mass is unsure, since at so strong a coupling it rises steeply with any error in α, and the carrier may trap itself. None of these numbers for the holes counts as a value, since the crystal would distort.", "With so narrow a calculated gap, ε∞ and a light band's mass can be far off, and the polarons' values with them.", "The remaining notes are on the crystal's structure and ground state.", "The crystal lies 48 meV per atom above another structure of this formula, a measured one (COD 2106293) in space group P-1.", "At its size, the gap in r²SCAN is typically 20 to 40% too narrow, by our tests, and can be under half the real one."]}, "run_times": {"this_property": ["r²SCAN DFPT Γ-point phonons, permittivity and Born charges with their ground state (12 atoms, 112 k-points, 396-point k-mesh for the density and further k-points of its own for the field's response): 42 s on 16 vCPUs (AMD EPYC).", "r²SCAN single point with band energies, 2 runs (12 atoms, 200 k-points, bands at 42 k-points): 6 s each on 4 vCPUs (AMD EPYC).", "Together these used 12 vCPU-minutes."]}}